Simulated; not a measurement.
{"formula": "BaCr2(P2O7)2", "space_group": "P-1", "property": "surface energy and band edges", "of": {"face": "(0 1 0)", "termination": "half a plane of Ba, with O at 0.11 Å beneath it as cut"}, "method": {"name": "r²SCAN+U (U = 1 eV on Cr) on a slab, with HSE06 for the band edges that are marked so", "program": "dft", "known_error": "Magnets with a gap are untested, and on ten faces of other crystals ionisation energies were on average 0.8 eV too low in r²SCAN and 0.4 eV off in HSE06, and up to 1.7 and 1.1 too low. No slab in those tests had a U."}, "notes": ["The slab was started in the crystal's magnetic order, and no other was tried at the face.", "The band edges are the crystal's own, and leave out the face's states in the gap.", "The moments are sizes, for each element's outermost atoms, however deep those lie. Each is within a sphere whose radius is about 0.4 of its atom's shortest bond, so a change in that bond at the face changes the value by that alone.", "The cut leaves half of one plane on each side, and a face that ends in a whole plane can have very different values.", "The cut breaks 10.6 Ba–O (2.76 to 3.08 Å) and 4.2 Cr–O (1.98 Å) bonds per nm², for the two new faces together.", "With a U, the d or f electrons at a face may have several states, and no other was sought.", "The slab is bare and stoichiometric. A learned potential (PET-OMat) chose its cut and starting positions, from which r²SCAN+U relaxed it, with its middle held. A reconstruction may have been missed.", "The remaining notes are on the crystal's structure and ground state.", "In our tests on oxides, the gap in r²SCAN with a U missed measured ones by 0.5 eV on average, and was about as often too wide as too narrow.", "r²SCAN+U can choose the wrong magnetic order, or give one to a crystal that really has none."], "values": {"surface_energy_J_per_m2": 0.9, "ionisation_energy_eV": 6.3, "electron_affinity_eV": 2.72, "ionisation_energy_hse06_eV": 7.32, "electron_affinity_hse06_eV": 2.16, "gap_at_face_eV": 1.45, "filled_surface_states_above_valence_top_eV": 0.82, "empty_surface_states_below_conduction_bottom_eV": 1.31, "tensile_surface_stress_averaged_over_directions_N_per_m": 0.3, "outer_atoms_move_out_from_slab_middle_A": {"Ba": -0.26}, "moment_within_spheres_of_topmost_atoms_μB": {"Cr": 2.35}, "their_moment_within_spheres_in_the_crystal_μB": {"Cr": 2.42}}, "structure": {"cell": {"a": 6.151, "b": 6.2, "c": 7.812, "alpha": 96.53, "beta": 101.63, "gamma": 105.53}, "sites": [["Ba", "1a", 0, 0, 0], ["Cr", "2i", 0.3746, 0.6916, 0.2263], ["P", "2i", 0.181, 0.4619, 0.805], ["P", "2i", 0.4822, 0.2471, 0.3355], ["O", "2i", 0.0685, 0.684, 0.2703], ["O", "2i", 0.2138, 0.6395, 0.9675], ["O", "2i", 0.2574, 0.6019, 0.6559], ["O", "2i", 0.3156, 0.3649, 0.2386], ["O", "2i", 0.3297, 0.3028, 0.8398], ["O", "2i", 0.4314, 0.0193, 0.2155], ["O", "2i", 0.4664, 0.2329, 0.5226]], "relaxed_in": "r²SCAN+U (U = 1 eV on Cr)", "starting_structure": "a calculated one from the Materials Project", "slab": {"atoms": 126, "thickness_A": 17.6, "surface_cell": {"a": 6.15, "b": 15.6, "gamma": 101.1}}}, "ground_state": {"method": "r²SCAN+U", "program": "dft", "energy_above_hull_meV_per_atom": 0, "magnetic_order": "antiferromagnetic"}, "run_times": {"this_property": ["The learned potential PET-OMat, first guess at the structure, which DFT may not use (42 atoms): 11 s on 4 vCPUs (AMD EPYC).", "The learned potential PET-OMat, screening and relaxations of candidate slabs, 5 runs: from 10 s (at most 96 atoms) to 21 min (at most 200 atoms, 10 faces) on 16 vCPUs (AMD EPYC), summing to 39 min.", "r²SCAN+U relaxation in a fixed cell, 6 runs (spin-polarised, cell with vacuum): from 2.0 min (126 atoms, 3 k-points, 7 steps) to 5.2 min (126 atoms, 6 k-points, 8 steps) on 16 vCPUs (AMD EPYC), summing to 17 min.", "r²SCAN+U single point, 12 runs (spin-polarised): from 20 s (42 atoms, 4 k-points, cell with vacuum) to 5.1 min (168 atoms, 8 k-points, cell with vacuum) on 16 vCPUs (AMD EPYC), summing to 20 min.", "r²SCAN+U single point with band energies, 5 runs (spin-polarised): from 10 s (42 atoms, 9 k-points, bands at 1 k-point) to 9.6 min (168 atoms, 8 k-points, bands at 17 k-points, cell with vacuum) on 16 vCPUs (AMD EPYC), summing to 22 min.", "HSE06 single point with band energies (42 atoms, 9 k-points, bands at 1 k-point, spin-polarised): 52 s on 16 vCPUs (AMD EPYC).", "HSE06 single point (42 atoms, 4 k-points, spin-polarised, cell with vacuum): 17 min on 16 vCPUs (AMD EPYC).", "HSE06 single point, 2 runs (2 k-points, spin-polarised, cell with vacuum): 21 min (84 atoms) and 92 min (126 atoms) on 32 vCPUs.", "Together these used 92 vCPU-hours.", "These runs were for 3 cuts of its faces together."]}}